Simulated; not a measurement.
{"film": "amorphous In–Zn oxide (In:Zn = 1:2)", "defect": "one added H", "series": "Added H atoms in amorphous In–Zn oxide (In:Zn = 1:2), from site to site", "method": "Plane-wave PAW DFT in our DFT code, at the one k-point (¼, ¼, ¼) and at the film's own fixed lattice. r²SCAN found the structures, with the middle of a smooth cutoff at 330 eV in the searches and then at 540 eV. HSE06, DD-PBE0 and HISS are single points at those structures, at 510 eV. DD-PBE0 has 1/ε∞ = 0.249 of exact exchange, by the film's calculated ε∞, and HISS is a double range-separated hybrid. An even number of electrons was relaxed without spin, and then tested for a lower magnetic state in r²SCAN, but in the hybrids only at saddles with a narrow gap. \"HSE06, relaxed\" is no single point, but has each structure converged again in HSE06. At each charge DFT relaxed starting structures about the site, and for a full shell that stayed there a learned potential proposed more. The lowest form at the site was taken, which needn't be the lowest in the cell. Where hops were searched, it then settled, step by step, into any lower minimum that it reaches with its electrons kept, either over less than 0.2 eV or, if that minimum is no hop away, by a way no higher than its lowest hop. Values are for the settled form unless they say otherwise. H was searched throughout one sphere, of radius 3.5 Å about an O, so its forms lie at different places. At +1 it's a hydroxyl. At −1 it was searched as H⁻ on metal, and separately as a hydroxyl beside two electrons that metals trap within 4.2 Å of the H, and a level takes the lower of those in each method unless it says otherwise. That second search mostly began by drawing two metals together as the O between them made way. It had no learned potential, hops or settling, so how fast its form arises is unknown, and charge 0 wasn't started from it. A formation energy has the Fermi level at the conduction edge, counts O from ½O₂ and H from ½H₂ at rest, and has Kumagai and Oba's correction for a charge's images. A level (q/q′) is the Fermi level at which those charges tie. Levels are counted from the same method's conduction edge in the perfect cell, with its atoms at rest, so a negative one is in the gap and a positive one in the band. That edge is at Γ, from a 2×2×2 mesh. Electrons that spread over more than a quarter of the atoms are the band's, and give no value. Atoms' shares and charges, lengths and harmonic wavenumbers are r²SCAN's. A free energy adds the ideal gas and three modes for each atom that comes or goes, and no other change in the film's vibrations or edges. To see whether the glass itself had relaxed, each full shell's form was undone, with any missing O put back in the best of up to 25 holes. A form one hop away wasn't, and may include such a gain. It's the end of one of the lowest few hops, and others may end lower. In, Ga and Zn count as bonded to O within 2.65, 2.35 and 2.5 Å, and to H within 2.45, 2.2 and 2.25. A bond to O is broken or made if it passes that by 0.15 Å on both sides. Coordinates are in Å from the O, the vacant site, the H or the middle of two H.", "film's_making": "The film is modelled by 7 cubic, periodic and stoichiometric cells of 156 atoms, with no surface and no hydrogen of their own. A learned potential cooled each from a melt, at 10 K/ps from 1,900 to 700 K, at no pressure. 1 more of this film's cells was dropped for beginning to crystallise. r²SCAN relaxed the cells to zero pressure, though a cube keeps a shear stress of about 1 GPa, and aged them: it put a vacancy (neutral, and +2) or a proton at each O, or a hydride beside each metal atom, relaxed, undid that and relaxed again, and kept any form that was over 0.04 eV lower with no O–O or metal–metal bond. A wider search can still find lower ones. A sputtered or ALD film isn't made so, and its structure may differ.", "known_errors": "At 34 sites r²SCAN's search was repeated with twice the effort and another seed. Of their 60 forms, 49 kept their energy within 0.05 eV. Seven came out lower, by up to 0.4 eV (about 30% of r²SCAN's gap), and four higher, by up to 0.75. Forms in five compositions were relaxed again in cells eight times as large, in r²SCAN at the lower cutoff and with no new search. Some bare vacancies then gave their electrons to the band, and fell by 0.4 to 1.5 eV (30% of r²SCAN's gap or more), so the small cell can hold forms that a film wouldn't. They were all three neutral ones whose filled level lay within 0.3 eV of the conduction edge, three of 13 from there to 0.7, and seven of nine at +1 within 0.6, but none of 13 deeper forms. With electrons kept at the defect, 39 levels moved by 0.05 eV (root mean square; 4% of that gap), and 81 formation energies by 0.06, but 20 others, in which more than five atoms move over 0.5 Å, by 0.18 (15%). At the same structures, 16 r²SCAN levels differed in VASP by 0.04 eV, and 40 formation energies by 0.07 (root mean squares; 3 and 5% of the gap). From each method's conduction edge, 29 levels lay on average 0.57 eV higher in r²SCAN than in the RPA with G₀W₀'s edge, and 0.40 higher in HSE06 (19 and 14% of G₀W₀'s gap). DD-PBE0's and HISS's differed from the RPA's by 2 and 5% of it (root mean squares), though their gaps are 17% wider. Those tests were made before the hydroxyl was searched at −1. With about twice the starts its energy stayed within 0.05 eV at 17 of 24 sites, fell at six, by up to 0.3 eV (about 25% of r²SCAN's gap), and rose at one, by 0.4. A site then also starts from the whole cell's other minima, which lowered about one in eight, by a median of 0.3 eV and up to 1.2. Others may be missed by as much. In cells eight times as large, 20 forms with two electrons trapped beside one H were relaxed again too. Five of the nine whose filled level lay over r²SCAN's conduction edge or within 0.3 eV of it gave them to the band, but none of 11 deeper ones. With their electrons kept, their levels moved by 0.05 eV (root mean square; 3% of r²SCAN's gap). With the hydroxyl, 13 r²SCAN levels differed in VASP by 0.02 eV (2% of the gap), and 11 lay on average 0.57 eV over the RPA's, HSE06's 0.36 over, DD-PBE0's 0.04 under and HISS's 0.06 over (19, 12, 1 and 2% of G₀W₀'s gap). The correction for images puts its whole charge at the H, which by a model of two point charges lowers its level by about 0.02 eV.", "lab_check": "We found no measured thermodynamic level or formation energy of this defect in an amorphous film, so those and their trends with composition are unchecked. r²SCAN and HSE06 make H a shallow donor in crystalline ZnO, In₂O₃ and β-Ga₂O₃, as H or muonium is observed to be, while DD-PBE0 and HISS put its (+1/−1) level 0.3 eV under β-Ga₂O₃'s conduction edge. In dense amorphous InGaZnO₄ each method makes the lowest H⁺ stabler than the lowest H⁻ up to the conduction edge, in all eight cells, and in HSE06 no neutral atom was stable at any of 58 sites, as measured carriers and muons imply. A hydroxyl beside two trapped electrons, which was searched after that check, is stabler than the cell's lowest H⁺ at the edge in one of them in DD-PBE0 and HISS, and in none in r²SCAN or HSE06. With no bar set, H⁻'s filled level there (at the 50 or so sites where it stood out from the valence band) was on average 27% shallower in HSE06 than a measured state that grows with H but may be OH's, and 3 to 6% deeper in HISS and DD-PBE0. Five of hydrogen's harmonic wavenumbers in crystalline ZnO and In₂O₃ were 5.3% from measured ones in r²SCAN (root mean square, with the stretches' anharmonicity taken out), which just misses our bar of 5%. HSE06's gap of amorphous InGaZnO₄ is 21% under measured ones, and DD-PBE0's and HISS's are 8 to 9% over.", "cell": {"atoms": "In24 Zn48 O84", "side_Å": 12.48, "film's_density_g/cm³": 6.17}, "site": "cell 5, site 81, an O that was chosen at random, apart from its cell's others", "cell's_gap_eV": {"r²SCAN": 0.97, "HSE06": 2.05, "DD-PBE0": 2.73, "HISS": 2.95, "HSE06, relaxed": 2.1}, "calculated_static_permittivity_in_the_correction": 14.1, "charges": [{"charge": "+1", "starting_structures": "56, of which 12 went to another place or bonding", "hydrogen_is": "a hydroxyl", "hydrogen": [{"nearest_O_Å": 1.003, "next_O_Å": 1.65, "between_those_O_Å": 2.63, "nearest_O's_metals": "Zn at 2.02 Å (4 O), In at 2.15 Å (6 O), In at 2.26 Å (6 O)", "Bader_charge_e": 0.61}], "from_the_chosen_site_Å": 2.64, "film's_change": {"furthest_move": "O by 0.41 Å"}, "atoms_within_3.5_Å_xyz": "H 0.00 0.00 0.00; O -0.78 -0.61 -0.19; O 0.99 1.22 0.49; Zn -1.86 0.39 1.19; Zn 1.52 1.44 -1.43; In 1.66 -0.10 1.96; In -0.71 -0.84 -2.33; O 1.70 -1.88 0.60; O -0.53 -0.33 2.61; O 1.39 -0.19 -2.38; In -0.31 -2.75 0.36; O -1.96 2.19 0.29; In -0.01 3.04 0.79; O 0.23 -2.71 -1.74; Zn -1.48 2.49 -1.63; O 0.39 3.01 -1.51; In 2.30 -2.01 -1.53; O -1.69 1.00 -2.84", "H's_wavenumbers_cm⁻¹": [2959, 1190, 1022], "formation_energy_eV": {"r²SCAN": -1.43, "HSE06": -1.27, "DD-PBE0": -0.97, "HISS": -0.93, "HSE06, relaxed": -1.23}, "of_which_the_images'_correction_in_r²SCAN_eV": 0.11, "to_add_for_a_free_energy_eV": {"for its H, against 0.05 bar of H₂": {"100 °C": 0.44, "250 °C": 0.56}}}, {"charge": "0", "searched_without": "any start from the hydroxyl beside trapped electrons, which with one electron may be a form too, and the lowest", "starting_structures": "2, of which 1 gave electrons to the conduction band", "hydrogen_is": "H on metal", "hydrogen": [{"nearest_O_Å": 2.238, "its_metals": "Zn at 1.74 Å (4 O), Zn at 1.79 Å (4 O), In at 2.30 Å (6 O)", "Bader_charge_e": -0.19}], "from_the_chosen_site_Å": 2.43, "film's_change": {"furthest_move": "O by 0.12 Å"}, "formation_energy_eV": {"r²SCAN": 2.13, "HSE06": 2.47, "DD-PBE0": 2.47, "HISS": 2.65, "HSE06, relaxed": 2.44}}, {"charge": "−1", "searched_as": "H⁻ on metal", "starting_structures": "45, of which 5 went to another place or bonding and 19 gave electrons to the conduction band", "hydrogen_is": "H on metal", "hydrogen": [{"nearest_O_Å": 2.344, "its_metals": "Zn at 1.67 Å (4 O), Zn at 1.96 Å (4 O), In at 1.96 Å (6 O)", "Bader_charge_e": -0.44}], "from_the_chosen_site_Å": 2.4, "film's_change": {"furthest_move": "O by 0.33 Å"}, "atoms_within_3.5_Å_xyz": "H 0.00 0.00 0.00; Zn 1.50 0.65 0.33; Zn -1.14 1.48 -0.59; In -0.35 -1.78 -0.76; O -1.43 0.06 -1.86; O 1.97 -1.26 -0.65; O -1.01 -1.81 1.40; O 1.05 0.62 2.28; O -1.45 1.65 1.36; O 0.68 2.41 -0.63; In -1.08 0.04 2.59; Zn 1.89 -0.95 -2.59; O 0.15 -1.87 -2.93", "H's_wavenumbers_cm⁻¹": [1477, 1076, 774], "highest_filled_Kohn–Sham_level_with_over_8%_on_H,_where_near_or_over_the_valence_edge_eV": {"r²SCAN": -0.25, "HSE06": -1.07, "DD-PBE0": -1.73, "HISS": -1.75, "HSE06, relaxed": -1.18}, "formation_energy_eV": {"r²SCAN": 1.97, "HSE06": 1.86, "DD-PBE0": 1.56, "HISS": 1.56, "HSE06, relaxed": 1.83}, "of_which_the_images'_correction_in_r²SCAN_eV": 0.12, "to_add_for_a_free_energy_eV": {"for its H, against 0.05 bar of H₂": {"100 °C": 0.32, "250 °C": 0.45}}}, {"charge": "−1", "searched_as": "a hydroxyl beside two trapped electrons", "starting_structures": "92, of which 2 went to another place or bonding, 66 gave electrons to the conduction band and 3 trapped their charge elsewhere in the film, but the structure given came from a search of the whole cell, whose runs are in that one's record", "hydrogen_is": "a hydroxyl", "hydrogen": [{"nearest_O_Å": 1.025, "next_O_Å": 1.52, "between_those_O_Å": 2.55, "nearest_O's_metals": "Zn at 1.99 Å (3 O), In at 2.17 Å (6 O), In at 2.30 Å (6 O)", "Bader_charge_e": 0.62}], "trapped_electrons": {"of_the_highest_filled_level": "In with 4 O has 19% (and gains 0.60 e), Zn with 3 O has 14% (and gains 0.32 e)", "closest_of_those_metals": "In–Zn at 2.54 Å, against 5.16 in the perfect film"}, "from_the_chosen_site_Å": 2.8, "film's_change": {"furthest_move": "In by 3.48 Å", "move_over_0.5_Å": "1 In, 6 Zn and 6 O", "bonds_broken": "4 In–O and 8 Zn–O", "bonds_made": "4 In–O and 8 Zn–O"}, "atoms_within_3.5_Å_xyz": "H 0.00 0.00 0.00; O -0.77 -0.64 -0.23; O 1.02 1.07 0.38; Zn -2.16 0.47 0.66; Zn 1.56 1.24 -1.55; In 1.72 -0.29 1.87; In -0.65 -0.98 -2.37; O 1.84 -1.99 0.44; In -0.23 -2.80 0.31; O -0.21 -0.74 2.80; O 1.44 -0.37 -2.55; In 0.00 2.93 0.54; O -2.04 2.26 -0.08; O 0.33 -2.75 -1.75; O 0.43 2.80 -1.70; Zn -1.45 2.35 -1.95", "H's_wavenumbers_cm⁻¹": [2540, 1214, 1188], "trapped_electrons'_Kohn–Sham_level_eV": {"r²SCAN": 0.34, "HSE06": -0.07, "DD-PBE0": -0.68, "HISS": -0.4, "HSE06, relaxed": -0.34}, "formation_energy_eV": {"r²SCAN": 0.51, "HSE06": 0.25, "DD-PBE0": -0.03, "HISS": -0.2, "HSE06, relaxed": 0.2}, "of_which_the_images'_correction_in_r²SCAN_eV": 0.03}], "level_(+1/−1)_from_the_conduction_edge_eV": {"r²SCAN": 0.97, "HSE06": 0.76, "DD-PBE0": 0.47, "HISS": 0.36, "HSE06, relaxed": 0.72}, "that_level_with_each_form_at_−1_eV": {"searched as H⁻ on metal": {"r²SCAN": 1.7, "HSE06": 1.56, "DD-PBE0": 1.27, "HISS": 1.24, "HSE06, relaxed": 1.53}, "searched as a hydroxyl beside two trapped electrons": {"r²SCAN": 0.97, "HSE06": 0.76, "DD-PBE0": 0.47, "HISS": 0.36, "HSE06, relaxed": 0.72}}, "stable_charge_at_the_conduction_edge,_before_any_hop": {"r²SCAN": "+1", "HSE06": "+1", "DD-PBE0": "+1", "HISS": "+1", "HSE06, relaxed": "+1"}, "those_methods_agree_on_it": true, "notes": ["In the first form at −1, in r²SCAN, the highest filled level lies over the conduction edge or within 0.3 eV of it, so in a larger cell the band may take its electrons.", "In the second form at −1, in r²SCAN and HSE06, the highest filled level lies over the conduction edge or within 0.3 eV of it, so in a larger cell the band may take its electrons.", "In the second form at −1, the film doesn't go back once the defect is undone, but in r²SCAN stays 0.84 eV over where it began."], "note_on_the_runs": "A run of rough relaxations has up to four, with the time of all and the steps of the longest.", "run_times": ["rough r²SCAN relaxations of a search, in our DFT code, 30 runs (156 to 157 atoms): 30 to 377 s each on 8 vCPUs (AMD EPYC).", "relaxations with a learned potential, and not DFT, 2 runs (157 atoms): 5 to 7 s each on one shared H100.", "r²SCAN relaxation and single point, in our DFT code, 4 runs (157 atoms): 178 to 535 s each on 8 vCPUs (AMD EPYC, Intel Xeon).", "single points in HSE06, DD-PBE0, HISS, with the search for lower states, in our DFT code, 4 runs (157 atoms): 40 to 89 s each on one H100.", "HSE06 relaxation and single point, in our DFT code, 4 runs (157 atoms): 25 to 42 s each on one H100.", "r²SCAN force constants by finite differences, in our DFT code, 3 runs (157 atoms): 265 to 660 s each on 8 vCPUs (Intel Xeon).", "rough r²SCAN relaxations of a search, in our DFT code, 27 runs (156 to 157 atoms): 94 to 2,410 s each on 4 vCPUs (AMD EPYC, Intel Xeon).", "the molecule H₂ in each method, in our DFT code (2 atoms): 80 s on one H200.", "r²SCAN relaxation and single point, in our DFT code (156 atoms): 11 s on one H200.", "single points in HSE06, DD-PBE0, HISS, with the search for lower states, in our DFT code (156 atoms): 35 s on one H200.", "HSE06 relaxation and single point, in our DFT code (156 atoms): 19 s on one H200.", "single points in r²SCAN, HSE06, DD-PBE0, HISS, with the search for lower states, in our DFT code (156 atoms): 94 s on one H200.", "single points in HSE06, with the search for lower states, in our DFT code (156 atoms): 32 s on one H200."]}